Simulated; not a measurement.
{"property": "adsorption energy", "adsorbate": "MeSO3H", "adsorbate_name": "methanesulfonic acid", "adsorbate_formula": "CH4O3S", "surface": "bare TiN(100)", "series": ["Adsorption of MeSO3H on the metals, nitrides and oxides that meet in selective deposition, changing the surface"], "definition": "The energy of the slab with one adsorbate, less those of the relaxed clean slab and the free adsorbate, so that a negative one means binding. It has no zero-point, thermal or spin–orbit term.", "method": "Plane-wave PAW DFT, with a dipole correction and Gaussian smearing of 0.2 eV, extrapolated to none. r²SCAN+rVV10 relaxed the slabs at a cutoff of 570 eV with a shifted 2×2 mesh, and their energies are single points with a Γ-centred 3×3 mesh. rev-vdW-DF2 and vdW-DF2 each relaxed the lowest structure and its references again, with no search of its own (so a looser form may be lower in it) and with the slab scaled to its own lattice, at 510 eV (570 for vdW-DF2). The free adsorbate is in a box, at Γ with 0.01 eV of smearing, relaxed from a conformer that the learned potential OrbMol chose. The DFT code's cutoffs are the middle of a smooth edge, and its single points have its search for lower electronic states. The slab's runs have no spin.", "slab": "The slab was cut from the bulk crystal, with 4 atomic layers. The lowest 2 are held at the bulk's places. Its cell has 52 Ti and 52 N, and one adsorbate on one side, which is 0.86 per nm².", "search": "The learned potential PET-MAD with D3 and another learned potential proposed poses from 240 starts and 48 further moves. DFT took a few steps in 13 trials, and went on to relax 4. The search was for the whole molecule, and didn't look for its reactions, whose products may lie much lower. Starts were put in contact, so a barrier may lie between the gas and a structure here.", "known_errors": "Against 5 measured energies of small molecules on RuO₂, IrO₂ and TiN, r²SCAN+rVV10 failed our check. It missed them by 0.47 eV on average (41% of their mean), mostly binding too strongly. The other methods' errors in the energies were 31% in rev-vdW-DF2, 17% in vdW-DF2 and 36% in RPBE. None of those adsorbates had S. Against the RPA on its own structures, on Cu, Ru, Mo and TiN, r²SCAN+rVV10 bound molecules more strongly by 0.42 eV on average (44%, in 38 cases), and atoms and radicals by 0.45 eV (12%, in 17). rev-vdW-DF2 did so by 21% and 13%. In 70 random cases, two searches that were at least as thorough as this one differed by over 0.05 eV in five (by up to 1.2 eV, or about 50%), and in a sixth only one of them found a minimum with the molecule whole. So a lower structure is missed in a few per cent or more. In 25 cases, 1.3 to 2 times the area moved the energy by 0.02 eV on average (1%), and 0.19 at most. On ten metallic faces two more held layers moved CO's and O's energies by 0.06 eV on average (2%), and by 0.13 at most. ", "adsorption_energy_eV": {"r²SCAN+rVV10": -0.97, "rev-vdW-DF2": -0.81, "vdW-DF2": -0.76}, "agreement": "The 3 functionals agree on the sign. They span 0.21 eV, or 22% of r²SCAN+rVV10's value.", "lower_product_from_another_start": {"about": "So in r²SCAN+rVV10 the whole adsorbate is at best metastable. The barrier to this wasn't calculated and may be high, and other products may lie lower.", "binding": "It is split into CH3O2S (bonded to the surface's Ti) and OH (bonded to the surface's Ti). Within the adsorbate 1 S–O bond opened.", "energy_from_the_same_zero_eV": {"r²SCAN+rVV10": -4.18, "rev-vdW-DF2": -3.79, "vdW-DF2": -4.44}}, "log10_of_the_desorption_rate_per_s": {"about": "Only an estimate, which takes the binding energy for the barrier. Its prefactor of 1e16 per second is assumed, and could be off by two or three powers of ten. Each 0.1 eV of error in the energy is about another, and r²SCAN+rVV10 mostly binds too strongly, so the true rate is probably higher, and may lie outside the range. A reaction may come first.", "150 °C": {"r²SCAN+rVV10": 4, "range_over_the_functionals": [4, 7]}, "300 °C": {"r²SCAN+rVV10": 7, "range_over_the_functionals": [7, 9]}}, "in_r²SCAN+rVV10": {"geometry": {"about": "A bond here is a distance within 0.4 Å of the sum of two covalent radii, or 0.3 Å with H.", "binding": "2 of its O are each bonded to 1 Ti of the surface.", "bonds_to_the_surface": {"adsorbate O (which had bonds to 1 S) to surface Ti (which had 5 N among its neighbours)": {"ang": [2.34], "bond_index_ICOBI": [0.17]}, "adsorbate O (which had bonds to 1 H and 1 S) to surface Ti (which had 5 N among its neighbours)": {"ang": [2.4], "bond_index_ICOBI": [0.14]}}, "height_of_its_lowest_O_over_the_outermost_N_and_Ti_ang": 2.31, "its_most_changed_bonds_free_and_adsorbed_ang": {"S–O": [[1.607, 1.625], [1.424, 1.44], [1.432, 1.426]], "S–C": [[1.766, 1.754]]}, "angles_free_and_adsorbed_deg": {"at its bonded O": [[107.5], [109.4]]}, "largest_move_in_the_slab_but_for_H_ang": {"Ti": 0.06}, "shortest_distance_to_its_periodic_images_ang": 7.26}, "parts_of_the_energy_eV": {"straining_the_slab": 0.06, "straining_the_adsorbate": 0.05, "joining_the_two_in_those_shapes": -1.08}, "rVV10's_term_within_the_whole_eV": -0.37, "bader_charges_e": {"net_on_the_adsorbate's_atoms": -0.06, "at_its_closest_bonds_before_and_after": {"adsorbate O (which had bonds to 1 S)": [-1.37, -1.4], "adsorbate O (which had bonds to 1 H and 1 S)": [-1.24, -1.27], "surface Ti (which had 5 N among its neighbours)": [1.84, 1.89]}}, "dipole_of_the_free_adsorbate_debye": 3.8, "work_function_clean_and_covered_eV": [2.78, 2.47], "d_band_centre_of_the_clean_site_from_the_fermi_level_eV": {"Ti": 0.83}, "other_relaxed_structures": [{"binding": "2 of its O are each bonded to 1 Ti of the surface.", "closest_bonds": ["adsorbate O (which had bonds to 1 S) to surface Ti (which had 5 N among its neighbours), 2.38 Å", "adsorbate O (which had bonds to 1 S) to surface Ti (which had 5 N among its neighbours), 2.40 Å"], "energy_from_the_same_zero_eV": -0.94}], "structure": {"about": "In Å, from the slab's nearest atom, with z along the outward normal.", "cell_ang": [[10.77, 0.0, 0.0], [0.0, 10.77, 0.0], [0.0, 0.0, 27.0]], "adsorbate": ["C 2.39 0.27 3.48", "S 0.87 1.09 3.18", "O 0.06 0.27 2.33", "O 0.29 1.60 4.38", "O 1.45 2.36 2.35", "H 2.83 0.04 2.51", "H 2.15 -0.64 4.02", "H 3.03 0.92 4.07", "H 0.88 3.14 2.51"], "nearest_atoms_of_the_slab": ["Ti 0.00 0.00 0.00", "Ti 1.67 2.47 -0.04", "N 2.09 0.41 0.08", "N 1.24 4.55 0.12", "N -0.42 2.08 0.05", "Ti 4.16 0.83 -0.08", "Ti 2.49 -1.67 -0.07", "N -2.07 -0.42 0.08", "N 4.56 -1.25 0.10", "N 0.42 -2.08 0.09", "Ti -0.83 4.15 -0.07", "N 3.74 2.90 0.09", "Ti -2.49 1.66 -0.07"]}}, "as_the_other_functionals_relaxed_it": {"rev-vdW-DF2": {"lattice_longer_by_percent": 0.1, "bond_from_its_O_to_Ti_ang": 2.37}, "vdW-DF2": {"lattice_longer_by_percent": 2.5, "bond_from_its_O_to_Ti_ang": 2.45}}, "orbital_levels_from_the_vacuum_eV": {"about": "An empty level within 1.2 eV of the vacuum is left out.", "r²SCAN+rVV10": {"free_adsorbate": {"highest_filled": -7.95}}}, "runs_below": "They are those on the slab with its adsorbate, and any that ran out of memory. The references' had like inputs, and are left out with their warnings. The first steps were stopped after six on purpose, which the DFT code can call a failure.", "run_times": ["relaxations with a learned potential, and not DFT (113 atoms): 39 s on one shared H100.", "search for poses with the learned potential PET-MAD-S 1.6.0 and D3 (113 atoms): 883 s on 16 vCPUs (AMD EPYC).", "r²SCAN+rVV10 first steps from several poses in the DFT code, 4 runs (113 atoms): 683 to 1,288 s each on 8 vCPUs (AMD EPYC).", "r²SCAN+rVV10 relaxation, 4 runs (113 atoms): 158 to 1,094 s each on 8 vCPUs (AMD EPYC).", "r²SCAN+rVV10 single point, 3 runs (113 atoms): 264 to 593 s each on 16 vCPUs (AMD EPYC).", "run in the DFT code that needed more memory: 362 s on 8 vCPUs (AMD EPYC).", "rev-vdW-DF2 relaxation, 2 runs (113 atoms): 208 to 280 s each on 8 vCPUs (AMD EPYC).", "rev-vdW-DF2 single point, 2 runs (113 atoms): 89 to 264 s each on 16 vCPUs (AMD EPYC, Intel Xeon).", "vdW-DF2 relaxation, 2 runs (113 atoms): 336 to 386 s each on 8 vCPUs (AMD EPYC).", "vdW-DF2 single point, 2 runs (113 atoms): 98 to 198 s each on 16 vCPUs (AMD EPYC, Intel Xeon)."]}